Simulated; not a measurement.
{"formula": "Sr2In2O5", "space_group": "Ima2", "property": "core-level binding energy in X-ray photoemission", "of": {"line": "In 3d5/2"}, "method": {"name": "HSE06 without the valence electrons' spin–orbit coupling, with a core electron taken out of one atom in a supercell of 72 atoms, and the valence electrons relaxed (ΔSCF)", "program": "dft", "known_error": "In our tests without moments, this calculation in HSE06 put 15 measured lines of elements past Ti too low by 0.4 to 2.8 eV, so only differences between one element's crystals should be set against measurements."}, "notes": ["The hole leaves the supercell charged. The DFT code adds 0.43 eV for its periodic images, with the electrons' permittivity of 3.8 to 4.0 that it gives in r²SCAN.", "Counted from the valence band's top, an energy tells as much of that top as of the atom's charge, and a spectrum that is counted from the Fermi level would lie higher.", "The sites of In are numbered as the structure lists them, and a value without a site is the mean over its atoms.", "The energies are the calculation's own, with no measured line to set their scale. In the supercell, the DFT code's search for a lower state of the electrons was off. Satellites, vibrations and surfaces are left out.", "The remaining notes are on the crystal's structure and ground state.", "The gap of an oxide of Zn, Cd, In or tetravalent Sn in r²SCAN is often half the real one."], "values": {"binding_energy_from_the_valence_band_top_eV": 440.19, "binding_energy_from_the_valence_band_top_by_site_eV": {"In1": 439.72, "In2": 440.67}, "counted_from": "the valence band's top"}, "structure": {"cell": {"a": 15.862, "b": 6.066, "c": 5.837}, "sites": [["Sr", "8c", 0.107, 0.025, 0], ["In", "4a", 0, 0, 0.4866], ["In", "4b", 0.25, 0.5634, 0.028], ["O", "4b", 0.25, 0.6178, 0.3858], ["O", "8c", 0.0161, 0.7442, 0.2403], ["O", "8c", 0.1385, 0.0782, 0.4436]], "relaxed_in": "r²SCAN", "starting_structure": "a measured one from the Crystallography Open Database"}, "ground_state": {"method": "r²SCAN", "program": "dft", "energy_above_hull_meV_per_atom": 46, "magnetic_order": "none"}, "notes_on_the_results": {"notes": ["The same calculation in plain r²SCAN gives a mean of 443.10 eV. Part of that difference is the core's own, and alike in all of the element's crystals."]}, "run_times": {"this_property": ["HSE06 single point (18 atoms, 32 k-points): 19 s on 16 vCPUs (AMD EPYC).", "r²SCAN DFPT permittivity and Born charges with their ground state (18 atoms, 64 k-points, 64-point k-mesh for the density and further k-points of its own for the field's response): 40 s on 16 vCPUs (AMD EPYC).", "pydefect, image-charge correction: 1 s on 4 vCPUs (AMD EPYC).", "HSE06 ΔSCF core-level binding energy from a ground state and a spin-polarised core-hole run, 2 runs (72 atoms, 8 k-points): 23 to 53 min each on 32 vCPUs.", "r²SCAN single point (18 atoms, 32 k-points): 13 s on 4 vCPUs (Intel Xeon).", "r²SCAN ΔSCF core-level binding energy from a ground state and a spin-polarised core-hole run, 2 runs (72 atoms, 8 k-points): 58 s to 3.0 min each on 16 vCPUs (AMD EPYC).", "Together these used 42 vCPU-hours."]}}